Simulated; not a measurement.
{"formula": "RbAgAc2F8", "space_group": "Pmmm", "property": "orbital make-up of the electronic states", "method": {"name": "r²SCAN, with Löwdin's projections of the states", "program": "our DFT code", "known_error": "In our tests on 61 crystals, our DFT code and VASP agreed within 0.05 eV on a centre and 1 point on a share nine times in ten, but another choice of orbitals often changes a share by 10 to 60% of itself, and typically moves a centre by 0.1 eV, or by 0.3 for an early metal's d and 0.7 for a metal's p."}, "notes": ["Our DFT code projects the states on free atoms' orbitals, made orthogonal by Löwdin's method, and our own script averages over energy, so counts and shares are approximate.", "A shell's centre is the mean energy of the middle 80% of its filled states, over all its element's atoms, and its marks are the means around their 10% and 90% points. Its count includes its share of the bonds, so a formally empty shell has one too.", "What a shell has below the lowest energy that is counted, as in the 2s bands of N, O and F, is left out, so its count can be short.", "Energies are from the valence-band top, and states are counted down to −12 eV, or −17 for Rb 4p. A shell may have gaps between its marks, so its centre is a mean and needn't be a level. Weight in a distant band can pull a mark far out, and the centre too.", "The shares of the highest filled and the lowest empty state are means over any states that are degenerate with them. Those within 0.3 eV can differ, since a flatter band nearby can outweigh that state.", "The d shell of Ac is wide enough to take in part of the neighbours' states, so its weight in the filled states can be too high.", "The f shell of Ac is empty in the free atom, so its count is mixed in from other states, and its weight in the filled states depends much on the projection.", "These states are calculated without spin–orbit coupling, which would split Rb 4p.", "The remaining notes are on the crystal's structure and ground state.", "r²SCAN puts Cu's and Ag's filled d levels too high, so such a compound's gap is typically 1 to 2 eV too narrow, and can close.", "With spin–orbit coupling a gap in r²SCAN is usually too narrow, so it needn't be nearer the real one than the gap without."], "caution": "Some of these results are doubtful; see the notes after them.", "values": {"filled_shells": {"Rb 4p": {"electrons_per_atom": 5.9, "centre_eV": -8.19, "lower_mark_eV": -8.3, "upper_mark_eV": -7.4}, "Ag 4d": {"electrons_per_atom": 10.0, "centre_eV": -0.32, "lower_mark_eV": -1.6, "upper_mark_eV": 0.0}, "Ac 6d": {"electrons_per_atom": 0.8, "centre_eV": -3.64, "lower_mark_eV": -4.1, "upper_mark_eV": -2.8}, "Ac 5f": {"electrons_per_atom": 0.4, "centre_eV": -3.05, "lower_mark_eV": -4.1, "upper_mark_eV": -2.3}, "F 2p": {"electrons_per_atom": 5.5, "centre_eV": -2.96, "lower_mark_eV": -3.9, "upper_mark_eV": -2.3}}, "shares_within_0.3_eV_of_the_valence_band_top_percent": {"Ag 4d": 87, "F 2p": 12, "the rest": 1}, "shares_within_0.3_eV_of_the_conduction_band_bottom_percent": {"F 2p": 5, "the rest": 95}, "shares_of_the_highest_filled_state_percent": {"Ag 4d": 84, "F 2p": 15}, "shares_of_the_lowest_empty_state_percent": {"F 2p": 3, "the rest": 97}}, "structure": {"cell": {"a": 4.234, "b": 6.137, "c": 8.428}, "sites": [["Rb", "1a", 0, 0, 0], ["Ag", "1c", 0, 0, 0.5], ["Ac", "2t", 0.5, 0.5, 0.2553], ["F", "2o", 0.5, 0.2851, 0], ["F", "2p", 0.5, 0.2673, 0.5], ["F", "4u", 0, 0.2766, 0.2635]], "relaxed_in": "r²SCAN", "starting_structure": "a calculated one from the Alexandria database"}, "ground_state": {"method": "r²SCAN", "program": "our DFT code", "energy_above_hull_meV_per_atom": 67, "magnetic_order": "none"}, "notes_on_the_results": {"notes": ["The highest energy at which Rb 4p holds most of the states is −8.10 eV, and the next band begins 3.75 eV above that.", "The rest of the states lies in shells that aren't named, such as most elements' outer s, or in no orbital, as between the atoms. At the conduction-band bottom it is so large that the named shells are a poor description. Most metals' empty p shells aren't projected on, so their neighbours' counts and shares take in part of that weight.", "The remaining notes are on the crystal's structure and ground state.", "The crystal's relaxation began in space group P2/m with 12 atoms in the primitive cell, and ended within 0.03 Å of the higher symmetry of space group Pmmm."]}, "run_times": {"this_property": ["Our DFT code, r²SCAN single point with density of states (12 atoms, 72 k-points, 819-point k-mesh for the density of states): 41 s on 16 vCPUs (Intel Xeon)."]}}